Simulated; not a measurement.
{"formula": "CeRuAsO", "space_group": "P4/nmm", "property": "Mössbauer parameters", "of": {"nucleus": "99Ru"}, "method": {"name": "r²SCAN", "program": "dft", "known_error": "In our tests its isomer shifts missed 11 measured ones by 0.06 mm/s on average, of a range of 1.9."}, "notes": ["The parameters are for atoms at rest. Velocities are for the γ ray of 89.4 keV. The coupling is eQVzz, for the excited level's tabulated quadrupole moment Q of +231 mb (Stone, IAEA, INDC(NDS)-0833, 2021).", "The hyperfine field rests on the calculated magnetic order, leaves out its orbital and dipolar parts, which can be as large, and isn't given as a value. In our tests on two oxides, with parallel spins, it was 0.9 and 2.9 times the measured one.", "The isomer shift is against Ru metal, from the density at the nucleus by a straight line that is fitted to the measured shifts of 11 sites. Four of those are complex ions, which we calculated in salts of our own choice. We haven't compared this nucleus's calculated couplings with measured ones.", "Spin–orbit coupling is left out, which can move the gradients at and beside Ce. In our tests it moved some heavy elements' by next to nothing, and Bi's in Bi₂Se₃ by over half.", "The gradients are those of the magnetic state, whose order, uneven filling of the orbitals or slight distortion can give a site a gradient or an asymmetry that the structure's symmetry forbids.", "The remaining notes are on the crystal's structure and ground state.", "r²SCAN leaves the 4f electron of trivalent Ce at the Fermi level, which can make an insulator a metal. A partly filled 4f shell has several states in r²SCAN, and a calculation can end in one that is up to 0.1 eV per atom above the lowest.", "r²SCAN can give a metal moments that are too large, or that the real one lacks, and can choose the wrong order."], "caution": "The crystal's structure or ground state is in some doubt; see the notes after the results.", "structure": {"origin_choice": 2, "cell": {"a": 4.09, "c": 8.217}, "sites": [["Ce", "2c", 0.25, 0.25, 0.3565], ["Ru", "2a", 0.75, 0.25, 0], ["As", "2c", 0.25, 0.25, 0.844], ["O", "2b", 0.75, 0.25, 0.5]], "relaxed_in": "r²SCAN", "starting_structure": "a calculated one from the Materials Project"}, "values": {"sites": {"Ru": {"isomer_shift_mm_per_s": -0.49, "quadrupole_coupling_mm_per_s": 0.41, "Vzz_1e21_V_per_m2": 5.3, "asymmetry": 0, "Vzz_axis": "along c", "contact_hyperfine_field_T": null}}}, "ground_state": {"method": "r²SCAN", "program": "dft", "energy_above_hull_meV_per_atom": 0, "magnetic_order": "ferromagnetic", "kind_of_order_is_decided_in_this_method": false}, "notes_on_the_results": {"notes": ["At Ru the calculation gives a contact hyperfine field of −0.3 T, counted as positive along the crystal's net spin moment.", "By Löwdin's projections, Ru's d orbitals hold 7.51 electrons, and dxy + dx²−y² − (dxz + dyz)/2 − dz² is −0.20, with z along the axis of Vzz. These counts move charge from anions to cations, so they compare only between sites with like neighbours, and to about 0.03 electron. A positive imbalance makes Vzz more positive, but uneven p orbitals, which aren't counted, often outweigh it.", "The remaining notes are on the crystal's structure and ground state.", "The magnetic order is undecided, since the states that were compared may fill their orbitals differently."]}, "run_times": {"this_property": ["r²SCAN single point with electric field gradients, 2 runs (8 atoms, spin-polarised): 53 s (1,352 k-points) and 87 s (2,744 k-points) on 16 vCPUs (AMD EPYC).", "r²SCAN single point (8 atoms, 648 k-points, spin-polarised): 91 s on 4 vCPUs (AMD EPYC).", "Together these used 43 vCPU-minutes."]}}